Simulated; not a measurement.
{"formula": "CaIrAl", "space_group": "Pbcm", "property": "Mössbauer parameters", "of": {"nucleus": "193Ir"}, "method": {"name": "r²SCAN", "program": "dft", "known_error": "These runs use's own PAW data, which differ from the ground state's."}, "notes": ["Spin–orbit coupling is left out, which can move the gradients at and beside Ir. In our tests it moved some heavy elements' by next to nothing, and Bi's in Bi₂Se₃ by over half."], "values": {"sites": {"Ir": {"isomer_shift_mm_per_s": 1.09, "quadrupole_splitting_mm_per_s": 2.63, "Vzz_1e21_V_per_m2": 16.6, "asymmetry": 0.4, "Vzz_axis": "at 60° to its shortest bond (to Al)"}}}, "structure": {"cell": {"a": 5.732, "b": 7.484, "c": 5.653}, "sites": [["Ca", "4d", 0.131, 0.0995, 0.25], ["Ir", "4d", 0.3712, 0.4822, 0.25], ["Al", "4c", 0.5903, 0.25, 0]], "relaxed_in": "r²SCAN", "starting_structure": "a calculated one, made by putting other elements into a structure from the Materials Project or the Crystallography Open Database and relaxing it with the learned potential PET-OMat"}, "ground_state": {"method": "r²SCAN", "program": "dft", "energy_above_hull_meV_per_atom": 35, "magnetic_order": "none"}, "notes_on_the_results": {"notes": ["The parameters are for atoms at rest. Velocities are for the γ ray of 73 keV. The splitting has the sign of eQVzz, for the ground level's tabulated quadrupole moment Q of +751 mb (Stone, IAEA, INDC(NDS)-0833, 2021).", "By Löwdin's projections in the DFT code, Ir's d orbitals hold 8.33 electrons, and dxy + dx²−y² − (dxz + dyz)/2 − dz² is −0.15, with z along the axis of Vzz. These counts move charge from anions to cations, so they compare only between sites with like neighbours, and to about 0.03 electron. A positive imbalance makes Vzz more positive, but uneven p orbitals, which aren't counted, often outweigh it.", "The isomer shift is against Ir metal, from the density at the nucleus by a straight line that is fitted to the measured shifts of 7 sites. So few sites make the known error itself unsure, and five of them are complex ions, which we calculated in salts of our own choice.", "The remaining notes are on the crystal's structure and ground state.", "The crystal lies 35 meV per atom above another structure of this formula, one from our own calculations in space group P4/nmm."]}, "run_times": {"this_property": ["r²SCAN single point with electric field gradients (12 atoms, 768 k-points): 97 s on 4 vCPUs (Intel Xeon).", "r²SCAN single point with electric field gradients on a coarser k-mesh as a check (12 atoms, 360 k-points): 28 s on 4 vCPUs (Intel Xeon).", "r²SCAN single point (12 atoms, 360 k-points): 35 s on 4 vCPUs (AMD EPYC).", "Together these used 11 vCPU-minutes."]}}